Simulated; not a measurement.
{"formula": "La6Cu2C", "space_group": "P2_1/c", "property": "vacancy", "of": {"defect": "Cu vacancy", "charge": 0}, "method": {"name": "r²SCAN supercell, relaxed in a fixed cell", "program": "dft", "known_error": "In 25 pure metals the vacancy's energy was 0.3 eV from the measured one on average and up to 1.1 eV off; no alloy or metallic compound was checked, and of magnetic compounds only two oxides, whose O vacancies were 0.3 and 0.9 eV too high."}, "notes": ["It is in a supercell of 54 atoms that repeats every 10.0 Å.", "In the compound the chemical potential of Cu is at most its element's, and wherever it is lower, the vacancy costs less by as much."], "values": {"formation_energy_with_its_atom_put_in_its_element_eV": 0.62, "the_same_with_no_atom_moved_eV": 0.76, "element_as": "fcc Cu (space group Fm-3m)", "change_of_net_moment_muB": null}, "structure": {"cell": {"a": 6.831, "b": 7.332, "c": 12.463, "beta": 123.82}, "sites": [["La", "4e", 0.1177, 0.1987, 0.4417], ["La", "4e", 0.2437, 0.6838, 0.4374], ["La", "4e", 0.3647, 0.03, 0.2388], ["Cu", "4e", 0.2022, 0.0903, 0.7512], ["C", "2a", 0, 0, 0]], "relaxed_in": "r²SCAN", "starting_structure": "a calculated one from the Alexandria database"}, "ground_state": {"method": "r²SCAN", "program": "dft", "energy_above_hull_meV_per_atom": 26, "magnetic_order": "none"}, "notes_on_the_results": {"notes": ["Relaxing moves the nearest atoms: 6 La by between 0.16 Å inwards and 0.13 Å outwards.", "It has a moment of 1.58 μB. A state with spin is lowest for the perfect supercell too, so its moment is unsure.", "Its cell has spin, and the perfect supercell too gains 0.01 eV by a weak, widely spread spin density, so it is set against that state. That gain is on the relaxation's coarser k-points, and either cell may have a lower pattern of spins, so it is rough. It doesn't show that the real crystal is magnetic. A learned potential (PET-OMat) gave DFT its first guess, and found no other low minimum by pushing the atoms around this vacancy."]}, "run_times": {"this_property": ["The learned potential PET-OMat, relaxations of a supercell with a vacancy (53 atoms, 1 defect position): 40 s on 16 vCPUs (AMD EPYC).", "r²SCAN relaxation in a fixed cell, 3 runs (12 k-points): from 71 s (54 atoms, 5 steps) to 30 min (53 atoms, spin-polarised, 5 steps) on 16 vCPUs, summing to 33 min.", "r²SCAN single point, 5 runs: from 34 s (18 atoms, 36 k-points) to 12 min (53 atoms, 12 k-points, spin-polarised) on 16 vCPUs, summing to 34 min.", "r²SCAN single point (53 atoms, 100 k-points, spin-polarised): 54 min on 32 vCPUs (Intel Xeon).", "r²SCAN single point (54 atoms, 12 k-points, spin-polarised): 35 min on 16 vCPUs (Intel Xeon).", "r²SCAN single point (54 atoms, 12 k-points): 2.2 min on 4 vCPUs (Intel Xeon).", "Together these used 56 vCPU-hours.", "Its runs, timed or not, include those on the perfect crystal, but not any shared ones behind its element's energy."]}}